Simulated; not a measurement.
{"reaction": "[Co(C₂H₈N₂)(H₂O)₄]³⁺ + e⁻ ⇌ [Co(C₂H₈N₂)(H₂O)₄]²⁺", "what": "Reduction of Co(III) with 1 × ethylenediamine, at a net charge of +3, to Co(II), with no proton", "ligand": {"name": "ethylenediamine", "as_a_neutral_molecule": "C₂H₈N₂", "SMILES_without_its_movable_protons,_and_with_its_donors_numbered": "[NH2:1]CC[NH2:2]"}, "about": "An equilibrium in water at 25 °C and infinite dilution, of the sort that decides what wet etches, cleans and polishes dissolve and keep in solution. A complex here has one central atom, and is given in its lowest form found, with whatever number of bound waters that has. Ions and ligands are crossed to fill series, so many of these species would really precipitate, polymerise or react further, or form too slowly to be seen, and none of that is considered.", "series": ["Reduction of M(III) with 1 × ethylenediamine, at a net charge of +3, to M(II), with no proton", "Reduction of Co(III) with 1 × L, at a net charge of +3, to Co(II), with no proton", "Reduction of Co(III) with n × ethylenediamine, at a net charge of +3, to Co(II), with no proton", "Reduction of Co(III) with 1 × ethylenediamine, at a net charge of q, to Co(II), with no proton"], "method": {"solvent": "There are two models of the water, both inside a continuum. The fuller one gives each solute 12 explicit outer waters, beyond any that are bound to its centre. The other has no outer waters. The continuum has no hydrogen bonds, and hydrates small or highly charged ions too weakly, so without outer waters a reaction that neutralises charge is often too favourable by many powers of ten.", "structures": "The learned potential OrbMol-v2, with a cheap continuum and corrections from DFT, searched the number of bound waters, the donors, the protons' places, the shape and the conformation. The lowest forms were then relaxed in B3LYP-D4 by PySCF, in C-PCM water with SMD's radii, with def2-SVP on H to F, def2-TZVP on heavier atoms (less the main groups' f functions), and diffuse functions on N, chalcogens and halogens. They were ranked by their free energy in ωB97M-V, the main method, less 8 kJ/mol for each bound water, which is our estimate of its gain from outer waters. The lowest was given outer waters, as were any close second and any likely form with one or two more bound waters, which may last only among outer ones. The lowest of those was then taken, by that method and the potential's vibrations, or by DFT's own where those were in doubt. It's used in every method. The model with no outer waters uses the form from which that cluster was begun, which needn't be its own lowest. Except under its clusters, a species is described below as it is with no outer waters.", "outer_waters": "The learned potential searched about 250 arrangements of the outer waters on that form, and B3LYP-D4 relaxed the whole of the likeliest cluster in which the solute keeps its protons and ligands. Its vibrations are from one-sided differences of DFT's forces, less the potential's estimate of their anharmonic error. A solute X has the chemical potential of X(H₂O)₁₂, less that of (H₂O)₁₂ at a twelfth of the liquid's concentration. One minimum so stands for the liquid's many arrangements. Bound waters may come off as it relaxes, which leaves more than 12 outer ones, and those further ones are subtracted at water's own chemical potential. The solute's conformation isn't searched again among the waters, so it may keep an inner hydrogen bond that they would really open. A free ligand, or an ion with only water's ligands, usually has the mean of two or three independent searches. Any CCSD(T) value with outer waters is ωB97M-V's, plus what CCSD(T) changes in the reaction without them, in which each proton is for this counted as H₃O⁺ less H₂O. There is none if a species has another form among the waters.", "free_energies": "All methods share the terms for nuclear motion: a rigid rotor with B3LYP-D4's unscaled harmonic vibrations, from differences of its forces, with Grimme's free-rotor entropy for modes under about 100 cm⁻¹. Small imaginary wavenumbers, which waters' nearly free turns often give, count as real. The terms include the spin's multiplicity and the symmetry number, which for a complex and its clusters is that of its donors on the nearest ideal polyhedron, halved if it's chiral and its ligand isn't. A linear complex has the whole molecule's, if that is larger. Other forms, conformers and orbital degeneracy aren't counted. Solutes are at 1 mol/L, and water is the pure liquid.", "stand_ins": "So it searched again, with a closed-shell element standing in for the centre, for the forms of [Co(C₂H₈N₂)(H₂O)₄]³⁺. DFT relaxed both results with the real element, and the second was taken if it was clearly lower or a new form.", "energies": "Final energies are single points by PySCF, in the def2-TZVPD basis with density fitting, in SMD's continuum of water at 25 °C, with SMD18's radii for Br and I and at least 2 Å for each metal. Elements past Kr have def2's scalar-relativistic core potentials, and there is no other relativity, no spin–orbit coupling and no counterpoise correction. The second continuum is C-PCM, with 1.2 times the van der Waals radii (1.32 Å for H, and at least 2.4 Å for metals) and no surface tensions. The values in a vacuum are on the same structures. There most ions with two or more negative charges don't bind their last electrons, which only the basis holds in. Open shells are unrestricted. Several fillings of the centre's open shell were tried where its levels lie close. ", "water": "With outer waters, a water molecule's chemical potential is the step from (H₂O)₁₂ to (H₂O)₁₃, by the means of about 16 searches of each. Without them, it's that of one molecule in the continuum, at 55.34 mol/L.", "protons": "With outer waters, the proton's chemical potential is calculated, as the step from (H₂O)₁₂ to H⁺(H₂O)₁₂. Without them it isn't calculated: its hydration free energy is −1112.5 kJ/mol, which Tissandier and colleagues derived from measurements (as given by Kelly, Cramer and Truhlar, J. Phys. Chem. B 111, 408).", "electrons": "The electron is at the standard hydrogen electrode, with H₂ gas at 1 bar calculated in the same method.", "properties": "Charges, spins and Wiberg's bond orders are of ωB97M-V's orbitals in SMD, in intrinsic atomic orbitals that are built on the free atoms' Hartree–Fock orbitals. The frontier levels are that calculation's too, where the lowest empty one is often a diffuse state, and the dipole is about the centre of mass.", "tests": "Of 464 species that were searched again with twice the starts, 13 came out over 14 kJ/mol lower with outer waters, which is 2.5 powers of ten in a constant, and 13 as much higher. The largest fall was 25 kJ/mol. Of 925 searches of outer waters on ions that had several, 1 ended over 25 kJ/mol above their middle one, or the lower of two. Such a stray is left out, but wouldn't be noticed in a complex with a ligand, which nearly always has only one. In 189 reactions with no outer waters, ωB97M-V/def2-QZVPPD was 2.9 kJ/mol from the main method on average (4.2% of their free energies' mean size). In 189 reactions with no outer waters, ωB97M-V by Psi4 was 0.9 kJ/mol from the main method on average (1.3% of their free energies' mean size).", "runs": "The runs below include those on rival forms, whose warnings needn't apply to the forms that are used."}, "results": [{"model": "with 12 outer waters", "equation": "[Co(C₂H₈N₂)(H₂O)₄]³⁺ + e⁻ ⇌ [Co(C₂H₈N₂)(H₂O)₄]²⁺", "known_error": "Against 76 potentials that were measured, or follow from measured constants, ωB97M-V's values with 12 outer waters were 0.20 V off on average (34% of their mean size), with a mean error of +0.12. The other methods' average misses were: PBE0-D3(BJ) 0.19, r²SCAN-D4 0.31, CCSD(T) 0.08 (on 12). Between like-charged cases that differ only in the ion or the ligand, the 104 changes were off by 35% of their measured mean size, and 96% of the 83 of 0.2 V or more had the right sign. Within one oxidation state, the 46 changes were off by 14% of their measured mean size, and 100% of the 35 of 0.2 V or more had the right sign. The check of ωB97M-V, whose marks were 0.3 V, 50% and 85%, was passed. For the 11 with this case's charges, the mean error was +0.10, with a standard deviation of 0.11. For the 7 with this ion, the mean error was +0.07, with a standard deviation of 0.13. Too few have this ligand to give an error for those.", "scatter": "Independent searches of one solute's outer waters scatter by about 6 kJ/mol, which here is a standard deviation of about 0.08 in the value.", "standard potential against the hydrogen electrode, in V": {"ωB97M-V": 1.16, "PBE0-D3(BJ)": 1.38, "r²SCAN-D4": 0.43}, "agreement": "The 3 methods agree in sign, and span 0.95, or 82% of ωB97M-V's value. They share the structures and the model of the water, whose errors aren't in that spread."}, {"model": "with no outer waters", "equation": "[Co(C₂H₈N₂)(H₂O)₄]³⁺ + e⁻ ⇌ [Co(C₂H₈N₂)(H₂O)₄]²⁺", "known_error": "Against 76 potentials that were measured, or follow from measured constants, ωB97M-V's values with no outer waters were 0.47 V off on average (83% of their mean size), with a mean error of +0.43. The other methods' average misses were: PBE0-D3(BJ) 0.36, r²SCAN-D4 0.27, LC-ωPBE-D3(BJ) 0.44, CCSD(T) 0.29 (on 12). Between like-charged cases that differ only in the ion or the ligand, the 104 changes were off by 29% of their measured mean size, and 99% of the 83 of 0.2 V or more had the right sign. Within one oxidation state, the 46 changes were off by 18% of their measured mean size, and 100% of the 35 of 0.2 V or more had the right sign. The check of ωB97M-V, whose marks were 0.3 V, 50% and 85%, was missed. For the 11 with this case's charges, the mean error was +0.71, with a standard deviation of 0.29. For the 7 with this ion, the mean error was +0.54, with a standard deviation of 0.31. Too few have this ligand to give an error for those.", "standard potential against the hydrogen electrode, in V": {"ωB97M-V": 1.92, "PBE0-D3(BJ)": 1.9, "r²SCAN-D4": 1.05, "LC-ωPBE-D3(BJ)": 1.69}, "agreement": "The 4 methods agree in sign, and span 0.87, or 45% of ωB97M-V's value. They share the structures and the model of the water, whose errors aren't in that spread.", "in_another_continuum": {"ωB97M-V in C-PCM": 2.45}}], "free_energy's_parts_kJ_per_mol, with H₂ as the reductant": {"ωB97M-V energy in a vacuum": -61.9, "ωB97M-V SMD solvation": 1053.8, "the protons' cited hydration": -1112.5, "B3LYP-D4 nuclear motion, with spin and symmetry": -64.2, "total with no outer waters": -184.8, "ωB97M-V change to the model with outer waters": 72.9, "total with 12 outer waters": -111.9}, "species": [{"species": "[Co(C₂H₈N₂)(H₂O)₄]³⁺", "spin": "singlet", "spins_tried": ["singlet", "quintet"], "coordination_number": 6, "shape": "octahedral", "opposite_each_other": ["H₂O and H₂O", "H₂O and amine N of C₂H₈N₂", "H₂O and amine N of C₂H₈N₂"], "bonds_to_the_centre": [{"donor": "amine N of C₂H₈N₂", "B3LYP-D4_lengths_Å": [1.927, 1.927], "ωB97M-V_bond_orders": [0.52, 0.52]}, {"donor": "H₂O", "B3LYP-D4_lengths_Å": [1.93, 1.931, 1.964, 1.966], "ωB97M-V_bond_orders": [0.34, 0.34, 0.27, 0.27]}], "ωB97M-V_charges_e": {"Co": 1.41, "C₂H₈N₂": 0.76, "H₂O, on average": 0.21}, "most_positive_proton": {"on": "O", "ωB97M-V_charge_e": 0.456, "B3LYP-D4_bond_length_Å": 0.975}, "ωB97M-V_levels_eV": {"highest filled": -12.278, "lowest empty": -0.971}, "ωB97M-V_dipole_D": 2.85, "ωB97M-V_SMD_solvation_energy_kJ_per_mol": -1903.2, "B3LYP-D4_zero_point_energy_kJ_per_mol": 587.9, "symmetry_number": 2, "searched": {"relaxations by the learned potential": 528, "constitutions ranked by DFT": 28, "forms that DFT began to relax": 27}, "other_forms": [{"form": "[Co(C₂H₈N₂)(H₂O)₄]³⁺", "spin": "singlet", "shape": "octahedral", "donors": {"amine N of C₂H₈N₂": 2, "H₂O": 4}, "free_energy_above_it_with_no_outer_waters_kJ_per_mol": {"ωB97M-V": 1.0, "PBE0-D3(BJ)": 1.4, "r²SCAN-D4": 1.7, "LC-ωPBE-D3(BJ)": 1.3}}, {"form": "[Co(C₂H₉N₂)(OH)(H₂O)₄]³⁺", "spin": "singlet", "shape": "octahedral", "donors": {"amine N of C₂H₉N₂": 1, "OH": 1, "H₂O": 4}, "the_ligands'_movable_protons_are_on": {"amine N": 1}, "free_energy_above_it_with_no_outer_waters_kJ_per_mol": {"ωB97M-V": 38.4, "PBE0-D3(BJ)": 35.9, "r²SCAN-D4": 29.9, "LC-ωPBE-D3(BJ)": 44.7}}, {"form": "[Co(C₂H₈N₂)(H₂O)₅]³⁺", "spin": "quintet", "shape": "octahedral", "donors": {"amine N of C₂H₈N₂": 1, "H₂O": 5}, "free_energy_above_it_with_no_outer_waters_kJ_per_mol": {"ωB97M-V": 48.8, "PBE0-D3(BJ)": 29.8, "r²SCAN-D4": 98.1, "LC-ωPBE-D3(BJ)": 58.7}}], "B3LYP-D4_harmonic_wavenumbers_cm⁻¹": "30 112 141 165 183 196 216 228 253 271 284 299 309 329 360 410 427 472 480 491 550 580 590 614 654 683 758 789 810 829 893 905 918 950 1007 1013 1070 1113 1151 1204 1271 1314 1322 1378 1423 1455 1464 1571 1582 1606 1618 1636 1642 3087 3093 3149 3161 3443 3447 3510 3517 3688 3693 3703 3714 3757 3757 3774 3785", "B3LYP-D4_atoms_Å": "Co 0.000 0.000 0.000; N -1.783 0.722 0.108; C -2.101 1.459 -1.146; C -1.500 0.654 -2.279; N -0.094 0.356 -1.891; H -1.872 1.330 0.930; H -2.439 -0.055 0.250; H -1.641 2.453 -1.079; H -3.189 1.574 -1.252; H -1.524 1.198 -3.233; H -2.025 -0.304 -2.403; H 0.512 1.163 -2.081; H 0.280 -0.435 -2.428; O 1.798 -0.776 -0.172; O 0.104 -0.373 1.925; O -0.656 -1.802 -0.215; O 0.722 1.769 0.277; H 2.432 -0.321 -0.756; H -1.413 -1.984 -0.802; H 0.385 2.247 1.058; H -0.537 -1.040 2.229; H 2.243 -0.866 0.690; H 0.063 -2.391 -0.512; H 0.006 0.391 2.521; H 1.692 1.767 0.372", "its_clusters_with_outer_waters": [{"hydrogen_bonds_given_to_the_outer_waters": 9, "hydrogen_bonds_taken_from_them": 2, "ωB97M-V_charge_on_them_e": 0.71, "B3LYP-D4_bonds_to_the_centre_Å": {"amine N of C₂H₈N₂": [1.936, 1.942], "H₂O": [1.919, 1.939, 1.949, 1.971]}, "ωB97M-V_chemical_potential_less_that_with_no_outer_waters_kJ_per_mol": -75.6}], "the_first_cluster's_B3LYP-D4_atoms_Å": "Co 0.000 0.000 0.000; N -1.792 0.570 -0.461; C -1.869 0.881 -1.910; C -1.010 -0.147 -2.617; N 0.296 -0.171 -1.912; H -2.051 1.382 0.108; H -2.442 -0.184 -0.217; H -1.468 1.893 -2.060; H -2.911 0.858 -2.256; H -0.868 0.098 -3.679; H -1.455 -1.147 -2.542; H 0.878 0.605 -2.238; H 0.816 -1.036 -2.133; O 1.828 -0.481 0.474; O -0.453 0.175 1.910; O -0.595 -1.824 -0.022; O 0.544 1.860 -0.060; H 2.494 -0.558 -0.266; H -1.247 -2.094 0.683; H 0.694 2.205 0.857; H -0.245 -0.628 2.465; H 1.947 -1.286 1.064; H 0.125 -2.525 -0.048; H 0.020 0.944 2.330; H 1.421 1.986 -0.540; O 3.349 1.118 2.280; H 2.875 0.632 1.573; H 3.666 0.404 2.874; O -3.252 -0.062 2.434; H -3.512 0.110 3.352; H -2.318 0.228 2.371; O 1.263 -3.691 -0.141; H 0.894 -4.603 -0.042; H 1.792 -3.500 0.662; O 2.004 -2.522 -2.480; H 2.091 -3.128 -3.230; H 1.793 -3.076 -1.689; O 0.196 -6.202 0.026; H -0.756 -6.198 -0.161; H 0.268 -6.607 0.905; O -0.142 -2.062 3.364; H -0.280 -1.991 4.320; H -0.960 -2.468 2.992; O 0.971 2.312 2.564; H 1.907 1.997 2.674; H 0.824 3.051 3.172; O 2.784 2.111 -1.434; H 3.164 1.208 -1.522; H 3.466 2.636 -0.989; O 3.582 -0.569 -1.528; H 4.477 -0.852 -1.288; H 3.168 -1.326 -2.016; O -2.346 -2.555 1.863; H -2.860 -1.740 2.094; H -2.988 -3.259 1.686; O 2.252 -2.489 2.133; H 2.976 -2.137 2.698; H 1.434 -2.437 2.681; O 4.176 -1.195 3.688; H 4.040 -1.258 4.648; H 5.107 -1.435 3.553"}, {"species": "[Co(C₂H₈N₂)(H₂O)₄]²⁺", "spin": "quartet", "spins_tried": ["quartet"], "ωB97M-V_⟨S²⟩": 3.755, "coordination_number": 6, "shape": "octahedral", "opposite_each_other": ["H₂O and H₂O", "H₂O and amine N of C₂H₈N₂", "H₂O and amine N of C₂H₈N₂"], "bonds_to_the_centre": [{"donor": "amine N of C₂H₈N₂", "B3LYP-D4_lengths_Å": [2.136, 2.14], "ωB97M-V_bond_orders": [0.21, 0.22]}, {"donor": "H₂O", "B3LYP-D4_lengths_Å": [2.146, 2.153, 2.155, 2.162], "ωB97M-V_bond_orders": [0.15, 0.15, 0.14, 0.14]}], "ωB97M-V_charges_e": {"Co": 1.39, "C₂H₈N₂": 0.26, "H₂O, on average": 0.09}, "ωB97M-V_spin_on_the_centre": 2.78, "most_positive_proton": {"on": "O", "ωB97M-V_charge_e": 0.433, "B3LYP-D4_bond_length_Å": 0.971}, "ωB97M-V_levels_eV": {"highest filled": -9.586, "lowest empty": 0.476}, "ωB97M-V_dipole_D": 5.99, "ωB97M-V_SMD_solvation_energy_kJ_per_mol": -849.4, "B3LYP-D4_zero_point_energy_kJ_per_mol": 557.2, "symmetry_number": 2, "searched": {"relaxations by the learned potential": 704, "constitutions ranked by DFT": 48, "forms that DFT began to relax": 20}, "B3LYP-D4_harmonic_wavenumbers_cm⁻¹": "41 64 76 86 112 117 124 127 133 139 146 153 180 225 247 255 290 294 326 328 363 376 382 404 426 485 527 546 552 560 565 635 874 886 966 1011 1027 1070 1092 1128 1270 1300 1333 1384 1419 1457 1464 1578 1580 1581 1585 1585 1587 3050 3053 3101 3112 3476 3477 3550 3550 3751 3752 3752 3753 3827 3828 3830 3830", "B3LYP-D4_atoms_Å": "Co 0.000 0.000 0.000; N 0.674 0.653 1.923; C 1.511 -0.419 2.504; C 0.877 -1.769 2.197; N 0.672 -1.889 0.738; H -0.140 0.824 2.519; H 1.191 1.535 1.892; H 1.642 -0.297 3.591; H 2.507 -0.360 2.036; H -0.109 -1.836 2.684; H 1.504 -2.583 2.595; H 1.554 -2.132 0.279; H 0.025 -2.653 0.529; O -1.987 -0.509 0.683; O -0.582 -0.723 -1.934; O 1.912 0.470 -0.871; O -0.690 1.929 -0.669; H -1.352 -1.315 -1.928; H -2.082 -0.653 1.638; H 1.926 1.240 -1.462; H -0.536 2.668 -0.059; H 2.660 0.594 -0.264; H -1.628 1.986 -0.911; H -0.789 -0.041 -2.594; H -2.692 0.112 0.441", "its_clusters_with_outer_waters": [{"hydrogen_bonds_given_to_the_outer_waters": 8, "hydrogen_bonds_taken_from_them": 3, "ωB97M-V_charge_on_them_e": 0.43, "B3LYP-D4_bonds_to_the_centre_Å": {"amine N of C₂H₈N₂": [2.149, 2.15], "H₂O": [2.138, 2.15, 2.171, 2.213]}, "ωB97M-V_chemical_potential_less_that_with_no_outer_waters_kJ_per_mol": -9.8}], "the_first_cluster's_B3LYP-D4_atoms_Å": "Co 0.000 0.000 0.000; N 1.089 0.580 1.761; C 1.862 -0.590 2.223; C 0.996 -1.839 2.108; N 0.491 -1.962 0.726; H 0.433 0.878 2.488; H 1.708 1.375 1.592; H 2.215 -0.471 3.260; H 2.747 -0.689 1.577; H 0.129 -1.747 2.779; H 1.569 -2.727 2.421; H 1.208 -2.371 0.122; H -0.308 -2.598 0.692; O -1.886 -0.129 1.067; O -0.831 -0.763 -1.817; O 1.917 0.145 -1.096; O -0.463 2.023 -0.560; H -1.663 -1.299 -1.787; H -1.913 0.553 1.791; H 1.856 0.885 -1.739; H -0.462 2.653 0.206; H 1.972 -0.668 -1.649; H -1.358 2.118 -0.986; H -0.951 -0.100 -2.547; H -2.687 0.024 0.508; O -2.504 -4.156 0.069; H -1.594 -4.464 -0.061; H -2.479 -3.618 0.903; O -2.830 2.209 -1.819; H -3.295 3.058 -1.651; H -3.381 1.495 -1.422; O -0.619 3.723 1.545; H 0.192 4.136 1.878; H -1.221 4.470 1.277; O 1.445 -2.198 -2.515; H 1.606 -2.201 -3.470; H 0.541 -1.822 -2.405; O -1.144 1.133 -3.741; H -0.303 1.612 -3.585; H -1.805 1.628 -3.208; O -3.111 -2.237 -1.712; H -3.428 -2.625 -2.541; H -2.915 -2.999 -1.099; O -3.994 4.674 -1.244; H -4.051 5.265 -2.012; H -4.908 4.592 -0.927; O 1.200 2.309 -2.674; H 1.667 3.143 -2.831; H 0.633 2.450 -1.876; O -1.736 1.711 3.017; H -1.376 2.512 2.563; H -2.555 2.000 3.446; O -4.031 0.056 -0.611; H -3.857 -0.815 -1.049; H -4.928 0.008 -0.250; O -2.288 5.676 0.724; H -2.921 5.344 0.046; H -2.842 6.043 1.430; O -2.583 -2.522 2.236; H -1.945 -2.727 2.936; H -2.288 -1.654 1.865"}], "run_times": ["a search by a learned potential (OrbMol-v2, with a cheap continuum), with single points and forces by B3LYP-D4 in C-PCM water in PySCF, 4 runs (28 to 31 atoms): 662 to 1,526 s each on 8 vCPUs (AMD EPYC).", "relaxation of the likeliest forms by B3LYP-D4 in C-PCM water, in PySCF, 2 runs (28 atoms): 942 to 1,242 s each on 8 vCPUs (AMD EPYC, Intel Xeon).", "a search by a learned potential (OrbMol-v2, with a cheap continuum and a closed-shell stand-in for the centre), with single points and forces by B3LYP-D4 in C-PCM water in PySCF (28 atoms): 889 s on 8 vCPUs (AMD EPYC).", "relaxation of the likeliest forms by B3LYP-D4 in C-PCM water, in PySCF, 4 runs (28 atoms): 635 to 1,759 s each on 16 vCPUs (AMD EPYC, Intel Xeon).", "a search by a learned potential (OrbMol-v2, with a cheap continuum), with single points by B3LYP-D4 in C-PCM water in PySCF, 3 runs (3 to 31 atoms): 18 to 703 s each on 8 vCPUs (AMD EPYC).", "relaxation of the likeliest forms by B3LYP-D4 in C-PCM water, in PySCF (3 atoms): 17 s on 4 vCPUs (AMD EPYC).", "vibrations by B3LYP-D4 in C-PCM water, in PySCF, 2 runs (2 to 3 atoms): 5 to 7 s each on 4 vCPUs (AMD EPYC).", "def2-TZVPD single points in PySCF, in four functionals in SMD water, and in ωB97M-V also in C-PCM and a vacuum, 16 runs (2 to 28 atoms): 5 to 1,945 s each on 4 vCPUs (AMD EPYC, Intel Xeon).", "vibrations by B3LYP-D4 in C-PCM water, in PySCF, 5 runs (25 to 28 atoms): 508 to 1,101 s each on 16 vCPUs (AMD EPYC, Intel Xeon).", "a search of outer waters by a learned potential (OrbMol-v2, with a cheap continuum), 3 runs (61 atoms): 909 to 1,251 s each on 32 vCPUs (AMD EPYC, Intel Xeon).", "relaxation with outer waters by B3LYP-D4 in C-PCM water, in PySCF, 2 runs (61 atoms): 1,986 to 2,237 s each on 16 vCPUs (AMD EPYC, Intel Xeon).", "def2-TZVPD single points in PySCF, in three functionals in SMD water, 3 runs (61 atoms): 900 to 1,281 s each on 32 vCPUs (AMD EPYC).", "vibrations with outer waters by B3LYP-D4 in C-PCM water, in PySCF, 7 runs (61 atoms): 1,941 to 3,571 s each on 32 vCPUs (AMD EPYC, Intel Xeon).", "relaxation with outer waters by B3LYP-D4 in C-PCM water, in PySCF (61 atoms): 2,946 s on 32 vCPUs (AMD EPYC).", "relaxation by B3LYP-D4 in C-PCM water, in PySCF (2 atoms): 17 s on 4 vCPUs (AMD EPYC)."]}